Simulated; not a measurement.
{"formula": "Sc3NiZn", "space_group": "Cmcm", "property": "plasma frequency and Fermi velocity", "method": {"name": "r²SCAN", "program": "The DFT code and BoltzTraP2 26.3.1", "known_error": "In our tests on 28 metals, its plasma frequencies missed the measured ones by 13% in the median and were mostly too high, most of all in the magnets Fe and FeSn, at 1.7 and 2.6 times the measured."}, "notes": ["BoltzTraP2 interpolated the bands from 1800 irreducible k-points. The sums over the Fermi surface are at 300 K, without spin–orbit coupling. The plasma frequency is Drude's, unscreened. All electrons are taken to have one mean free path λ, which isn't calculated. Correlations that make electrons heavier are left out.", "These are the figures of the magnetic order that is given, and can change much with that order."], "caution": "The crystal's structure or ground state is in some doubt; see the notes after the results.", "values": {"plasma_frequency_eV": 2.62, "rms_fermi_velocity_1e5_m_per_s": 2.65, "resistivity_times_mean_free_path_1e-16_ohm_m2": 20.5, "lowest_plasma_frequency_eV": 1.57, "highest_plasma_frequency_eV": 3.09, "resistivity_times_mean_free_path_along_best_axis_1e-16_ohm_m2": 15.3, "resistivity_times_mean_free_path_along_worst_axis_1e-16_ohm_m2": 44.8}, "structure": {"cell": {"a": 4.585, "b": 17.674, "c": 4.59}, "sites": [["Sc", "4c", 0, 0.0667, 0.25], ["Sc", "4c", 0, 0.2497, 0.25], ["Sc", "4c", 0, 0.4322, 0.25], ["Ni", "4c", 0, 0.6603, 0.25], ["Zn", "4c", 0, 0.8425, 0.25]], "relaxed_in": "r²SCAN", "starting_structure": "a calculated one from the Alexandria database"}, "ground_state": {"method": "r²SCAN", "program": "dft", "energy_above_hull_meV_per_atom": 61, "magnetic_order": "antiferromagnetic", "kind_of_order_is_decided_in_this_method": false}, "notes_on_the_results": {"notes": ["The plasma frequency is 3.09 eV along c, 2.94 along a and 1.57 along b, with a root mean square of 2.62. On their own k-mesh, these sums have 0.70 states per eV and atom at the Fermi level.", "The resistivity times λ is 15.3 × 10⁻¹⁶ Ω m² along c, 17.1 along a and 44.8 along b, with a harmonic mean of 20.5.", "The remaining notes are on the crystal's structure and ground state.", "The magnetic order is undecided, since the lowest states are too close to rank with confidence. DFT often gives a metal weak moments that the real one lacks, so this one's may not be real."]}, "run_times": {"this_property": ["r²SCAN single point with band energies, 13 runs (20 atoms, 288 k-points, spin-polarised): from 42 s (bands at 48 k-points) to 2.3 min (bands at 320 k-points) on 16 vCPUs, summing to 19 min.", "BoltzTraP2, band interpolation and Boltzmann transport, 5 runs (20 atoms): from 4 s (26 bands, 48 irreducible k-points) to 27 s (28 bands, 1,800 irreducible k-points) on 4 vCPUs (AMD EPYC), summing to 49 s.", "Together these used 5.0 vCPU-hours."]}}